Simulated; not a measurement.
{"formula": "SrLaSn2", "space_group": "Pmc2_1", "property": "magnetic ground state among collinear orders", "method": {"name": "r²SCAN", "program": "dft", "known_error": "On metals with no moment on V to Ni or in an f shell in our tests, it told rightly whether a magnet has a net moment or is an antiferromagnet in 4 of 7, gave moments to 7 of 18 that have no magnetic order, and made weak magnets' moments several times too large. Its competing phases and elements may have used any of our builds. Put on one zero, their energies agreed within 0.13 meV per atom in nine of ten, but about one magnetic run in fifty ended in another state."}, "notes": ["The moments are spins alone, and a site's is that within a sphere whose radius is about 0.4 of its atom's shortest bond.", "The values with spin–orbit coupling rest on a further run, with no atom moved and the spins started along c. All the others leave it out."], "caution": "Some of these results are doubtful; see the notes after them.", "structure": {"cell": {"a": 4.456, "b": 6.507, "c": 9.156}, "sites": [["Sr", "2a", 0, 0.1281, 0], ["La", "2b", 0.5, 0.3615, 0.3657], ["Sn", "2a", 0, 0.4033, 0.6433], ["Sn", "2b", 0.5, 0.122, 0.7191]], "relaxed_in": "r²SCAN", "starting_structure": "a calculated one from the Alexandria database"}, "values": {"magnetic_order": "ferromagnetic", "kind_of_order_is_decided_in_this_method": true, "net_moment_μB_per_formula_unit": 0.53, "magnetisation_T": 0.046, "site_moments_μB": {"Sr": 0.04, "La": 0.12}, "spin_polarisation_at_fermi_level_percent": -20, "with_spin_orbit": {"net_spin_moment_μB_per_formula_unit": 0.4}, "without_it_on_the_same_k_points": {"net_spin_moment_μB_per_formula_unit": 0.4}, "list_of_orders": [{"order": "parallel spins", "energy_meV_per_magnetic_atom": 0}, {"order": "no moments", "energy_meV_per_magnetic_atom": 11.4}]}, "ground_state": {"method": "r²SCAN", "program": "dft", "energy_above_hull_meV_per_atom": 43}, "notes_on_the_results": {"notes": ["By their coarse meshes of k-points, the list's energies can be several meV off.", "The polarisation is averaged over about 0.1 eV, and is negative since it favours the minority spin.", "DFT often gives a metal weak moments that the real one lacks, so this one's may not be real.", "This is the lowest state found from seven collinear starts. The list's distances and energies, per La, are from rougher runs with fewer k-points, on the structure relaxed from parallel spins. With the two compared states relaxed and with the full k-points, the best other state lies 11.2 meV per La higher. Most of the moment lies outside the spheres of the atoms that count as magnetic, so these energies aren't couplings between those atoms' spins."]}}